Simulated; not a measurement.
{"formula": "MgS", "space_group": "Fm-3m", "property": "the optical frequencies, with the atoms that move in each", "method": {"name": "lattice dynamics at Γ, starting from the crystal as relaxed in HSEsol", "program": "our DFT code", "run_in": "HSEsol", "as_run": ["Our DFT code calculated the vibrations at Γ by perturbation theory in HSEsol, for the relaxed crystal."], "in_general": "The harmonic frequencies at the zone centre of the primitive cell are calculated in the ground state's own method and magnetic order, for a metal or an insulator. They leave out the longitudinal shift, anharmonicity and the rest of the zone, so they can't show that a crystal is stable. Against 15 or more crystals' measurements, r²SCAN's and HSE06's highest frequency was typically 2 or 3% off, more if soft. Our DFT code gives the force constants, or VASP the forces on displaced atoms, from which our own scripts take them. The scripts impose the crystal's symmetry and the acoustic sum rule, and find the modes."}, "notes": ["Our DFT code calculated the vibrations at Γ by perturbation theory in HSEsol, for the relaxed crystal."], "structure": {"cell": {"a": 5.166}, "sites": [["Mg", "4a", 0, 0, 0], ["S", "4b", 0.5, 0.5, 0.5]], "relaxed_in": "HSEsol", "starting_structure": "a measured one from the Crystallography Open Database"}, "values": {"lowest_optical_vibration_at_Γ_in_cm⁻¹": 245, "highest_vibration_at_Γ_without_the_longitudinal_shift_in_cm⁻¹": 245}, "notes_on_the_results": {"notes": ["Optical vibrations at Γ in cm⁻¹: 245 (×3). Its kinetic energy is 57% Mg and 43% S. In a polar crystal these are the transverse frequencies.", "Each element's frequency in cm⁻¹, if one of its atoms moved in every primitive cell, all in step, with the other atoms held, as a root mean square over sites and directions: Mg 185 and S 161. That leaves out the forces between an atom and its own copies, the nearest 3.7 Å away, so an atom that moved alone could be far faster. The root mean square of all the frequencies at Γ, with the three acoustic ones as zero, is 173 cm⁻¹."]}, "run_times": {"this_calculation": ["Our DFT code, HSEsol DFPT Γ-point phonons with their ground state (2 atoms, 7×7×7 k-mesh): 11 s on 16 vCPUs (AMD EPYC)."]}}